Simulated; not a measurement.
{"series": "Responses to fields and strains: HfO2 with n Mg on cation sites and n anion vacancies, in a cell of 32 formula units, as a (111) film at 0% strain", "what_changes": "the number n", "about": "These values are gathered from the members' own records, and the series may have further members that aren't given here. A pair of members is compared in the methods that have both. The methods disagree on it if two put it in opposite orders, each by more than any stated margin, and it's otherwise too close to tell if one is within that margin. Signs are counted likewise. A percentage is null where the mean size is within the margin. Agreement between methods doesn't show that they're right.", "quantities": [{"quantity": "the polar phase's static permittivity normal to the film", "methods_and_checks": ["DFT, for one domain at 0 K, from structures that the learned potential PET-MAD proposed. Each functional has its own relaxations. Against measurements, the static permittivity of stress-free cells in r²SCAN+rVV10 had errors of −31 to +145% (8 values) in HfO2 and its alloys and −11 to +27% (6 values) in ZrO2 and its alloys."], "members": [{"member": "n = 0 (Hf32O64)", "r²SCAN+rVV10": 21.0, "r²SCAN": 21.7, "PBEsol": 22.3, "LDA": 21.2}, {"member": "n = 1 (Hf31MgO63)", "r²SCAN+rVV10": 21.0, "r²SCAN": 21.7, "PBEsol": 22.4, "LDA": 21.2}, {"member": "n = 2 (Hf30Mg2O62)", "r²SCAN+rVV10": 21.1, "r²SCAN": 21.5, "PBEsol": 22.4, "LDA": 21.4}], "agreement": {"margin": 0.2, "all methods": {"on_each_member's_sign": {"agree": 3, "disagree": 0}, "on_each_pair's_order": {"agree": 0, "disagree": 0, "too_close_to_tell": 3}}, "r²SCAN against r²SCAN+rVV10": {"on_each_member's_sign": {"agree": 3, "disagree": 0}, "on_each_pair's_order": {"agree": 0, "disagree": 0, "too_close_to_tell": 3}, "mean_difference": 0.6, "mean_absolute_difference_as_percent_of_the_mean_size": 2.9, "mean_absolute_difference_in_changes_between_members_as_percent_of_their_mean_size": null}, "PBEsol against r²SCAN+rVV10": {"on_each_member's_sign": {"agree": 3, "disagree": 0}, "on_each_pair's_order": {"agree": 0, "disagree": 0, "too_close_to_tell": 3}, "mean_difference": 1.33, "mean_absolute_difference_as_percent_of_the_mean_size": 6.3, "mean_absolute_difference_in_changes_between_members_as_percent_of_their_mean_size": null}, "LDA against r²SCAN+rVV10": {"on_each_member's_sign": {"agree": 3, "disagree": 0}, "on_each_pair's_order": {"agree": 0, "disagree": 0, "too_close_to_tell": 3}, "mean_difference": 0.233, "mean_absolute_difference_as_percent_of_the_mean_size": 1.1, "mean_absolute_difference_in_changes_between_members_as_percent_of_their_mean_size": null}}}, {"quantity": "the polar phase's e33, in C/m²", "methods_and_checks": ["DFT, for one domain at 0 K, from structures that the learned potential PET-MAD proposed. Each functional has its own relaxations. Signs are for an axis along the polarisation, as counted from the fluorite structure. This quantity wasn't checked against measurements in HfO2 or ZrO2."], "members": [{"member": "n = 0 (Hf32O64)", "r²SCAN+rVV10": -1.4, "r²SCAN": -1.28, "PBEsol": -1.34, "LDA": -1.47}, {"member": "n = 1 (Hf31MgO63)", "r²SCAN+rVV10": -1.27, "r²SCAN": -1.17, "PBEsol": -1.22, "LDA": -1.34}, {"member": "n = 2 (Hf30Mg2O62)", "r²SCAN": -0.87, "PBEsol": -0.93, "LDA": -1.04}]}, {"quantity": "the polar phase's d33 with its plane clamped, in pm/V", "methods_and_checks": ["DFT, for one domain at 0 K, from structures that the learned potential PET-MAD proposed. Each functional has its own relaxations. Signs are for an axis along the polarisation, as counted from the fluorite structure. This quantity wasn't checked against measurements in HfO2 or ZrO2."], "members": [{"member": "n = 0 (Hf32O64)", "r²SCAN+rVV10": -1.78, "r²SCAN": -1.98, "PBEsol": -1.74, "LDA": -1.45}, {"member": "n = 1 (Hf31MgO63)", "r²SCAN+rVV10": -1.56, "r²SCAN": -1.89, "PBEsol": -1.55, "LDA": -1.18}, {"member": "n = 2 (Hf30Mg2O62)", "r²SCAN": -1.04, "PBEsol": -0.79, "LDA": -0.29}]}, {"quantity": "the tetragonal phase's static permittivity normal to the film, with its fourfold axis at about 55° to the film's normal", "methods_and_checks": ["DFT, for one domain at 0 K, from structures that the learned potential PET-MAD proposed. Each functional has its own relaxations. Against measurements, the static permittivity of stress-free cells in r²SCAN+rVV10 had errors of −31 to +145% (8 values) in HfO2 and its alloys and −11 to +27% (6 values) in ZrO2 and its alloys."], "members": [{"member": "n = 0 (Hf32O64)", "r²SCAN+rVV10": 99.1, "r²SCAN": 168.5, "PBEsol": 103.1, "LDA": 62.5}, {"member": "n = 1 (Hf31MgO63)", "note": "In every method the tetragonal cell has distorted with the cell's own period, and only 41% of the Hf and Zr that could have eight bonds keep them. That can halve its permittivity.", "r²SCAN+rVV10": 31.1, "r²SCAN": 33.6, "PBEsol": 33.7, "LDA": 31.1}, {"member": "n = 2 (Hf30Mg2O62)", "note": "In every method the tetragonal cell has distorted with the cell's own period, and only 62% of the Hf and Zr that could have eight bonds keep them. That can halve its permittivity.", "r²SCAN+rVV10": 36.0, "r²SCAN": 50.2, "PBEsol": 40.3, "LDA": 31.8}], "agreement": {"margin": 0.6, "all methods": {"on_each_member's_sign": {"agree": 3, "disagree": 0}, "on_each_pair's_order": {"agree": 3, "disagree": 0}}, "r²SCAN against r²SCAN+rVV10": {"on_each_member's_sign": {"agree": 3, "disagree": 0}, "on_each_pair's_order": {"agree": 3, "disagree": 0}, "mean_difference": 28.7, "mean_absolute_difference_as_percent_of_the_mean_size": 51.8, "mean_absolute_difference_in_changes_between_members_as_percent_of_their_mean_size": 98.4}, "PBEsol against r²SCAN+rVV10": {"on_each_member's_sign": {"agree": 3, "disagree": 0}, "on_each_pair's_order": {"agree": 3, "disagree": 0}, "mean_difference": 3.63, "mean_absolute_difference_as_percent_of_the_mean_size": 6.6, "mean_absolute_difference_in_changes_between_members_as_percent_of_their_mean_size": 2.5}, "LDA against r²SCAN+rVV10": {"on_each_member's_sign": {"agree": 3, "disagree": 0}, "on_each_pair's_order": {"agree": 3, "disagree": 0}, "mean_difference": -13.6, "mean_absolute_difference_as_percent_of_the_mean_size": 24.5, "mean_absolute_difference_in_changes_between_members_as_percent_of_their_mean_size": 53.8}}}, {"quantity": "the monoclinic phase's static permittivity normal to the film, with its long axis (when stress-free) at about 55° to the film's normal, its twofold axis at about 55° to the film's normal and the normal within its acute angle", "methods_and_checks": ["DFT, for one domain at 0 K, from structures that the learned potential PET-MAD proposed. Each functional has its own relaxations. Against measurements, the static permittivity of stress-free cells in r²SCAN+rVV10 had errors of −31 to +145% (8 values) in HfO2 and its alloys and −11 to +27% (6 values) in ZrO2 and its alloys."], "members": [{"member": "n = 0 (Hf32O64)", "note": "In r²SCAN+rVV10, r²SCAN and LDA the monoclinic cell lies 25 to 27% of the way from the pure phase to the tetragonal phase, so its permittivity can be far from an undistorted one's.", "r²SCAN+rVV10": 20.1, "r²SCAN": 20.7, "PBEsol": 20.8, "LDA": 19.6}, {"member": "n = 1 (Hf31MgO63)", "note": "In r²SCAN+rVV10, PBEsol and LDA the monoclinic cell lies 26 to 29% of the way from the pure phase to the tetragonal phase, so its permittivity can be far from an undistorted one's.", "r²SCAN+rVV10": 20.3, "r²SCAN": 20.5, "PBEsol": 20.8, "LDA": 19.9}, {"member": "n = 2 (Hf30Mg2O62)", "note": "In every method the monoclinic cell lies 31 to 42% of the way from the pure phase to the tetragonal phase, so its permittivity can be far from an undistorted one's.", "r²SCAN+rVV10": 21.3, "r²SCAN": 20.6, "PBEsol": 21.1, "LDA": 23.3}], "agreement": {"margin": 0.2, "all methods": {"on_each_member's_sign": {"agree": 3, "disagree": 0}, "on_each_pair's_order": {"agree": 0, "disagree": 0, "too_close_to_tell": 3}}, "r²SCAN against r²SCAN+rVV10": {"on_each_member's_sign": {"agree": 3, "disagree": 0}, "on_each_pair's_order": {"agree": 0, "disagree": 0, "too_close_to_tell": 3}, "mean_difference": 0.0333, "mean_absolute_difference_as_percent_of_the_mean_size": 2.4, "mean_absolute_difference_in_changes_between_members_as_percent_of_their_mean_size": 108.3}, "PBEsol against r²SCAN+rVV10": {"on_each_member's_sign": {"agree": 3, "disagree": 0}, "on_each_pair's_order": {"agree": 2, "disagree": 0, "too_close_to_tell": 1}, "mean_difference": 0.333, "mean_absolute_difference_as_percent_of_the_mean_size": 2.3, "mean_absolute_difference_in_changes_between_members_as_percent_of_their_mean_size": 75.0}, "LDA against r²SCAN+rVV10": {"on_each_member's_sign": {"agree": 3, "disagree": 0}, "on_each_pair's_order": {"agree": 2, "disagree": 0, "too_close_to_tell": 1}, "mean_difference": 0.367, "mean_absolute_difference_as_percent_of_the_mean_size": 4.7, "mean_absolute_difference_in_changes_between_members_as_percent_of_their_mean_size": 208.3}}}]}